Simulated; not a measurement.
{"formula": "CsIrPoO6", "space_group": "Imma", "property": "band gap", "method": {"name": "HSE06, without phonons or spin–orbit coupling", "program": "dft", "known_error": "In our one test on a magnet of a 4d or 5d metal HSE06's gap was about 2 eV wider than the measured one, and in 44 magnetic insulators of 3d metals it missed by 0.7 eV on average."}, "notes": ["Whether the gap is direct is judged in the zone of the magnetic cell, which is twice as large as the crystal's primitive cell and folds its bands.", "Spin–orbit coupling, which is left out, may narrow or close this gap.", "In our tests on 27 insulators with polonium, it took 0.7 eV off the gap in the median, and up to 1.5.", "HSE06 with spin–orbit coupling isn't set up here for magnets.", "An atomic sphere holds only a third to three quarters of a 4d or 5d ion's spin.", "The remaining notes are on the crystal's structure and ground state.", "Nearly all the compounds of Po from which the hull is built are copies of like elements' compounds, so a missing competing phase is likelier than usual.", "Without a U, r²SCAN can turn an insulating oxide or halide with moments into a metal.", "The magnetic orders were compared without spin–orbit coupling, which is strong on Ir, and can change which is lowest.", "r²SCAN can give a metal moments that are too large, or that the real one lacks, and can choose the wrong order."], "caution": "Some of these results are doubtful; see the notes after them.", "values": {"band_gap_eV": 0.13, "gap_type": "indirect", "least_direct_gap_eV": 0.37, "band_gap_with_spin_orbit_eV": null, "sizes_of_the_largest_moments_within_atomic_spheres_μB": {"Ir": 0.82}}, "structure": {"cell": {"a": 7.313, "b": 7.616, "c": 10.406}, "sites": [["Cs", "4e", 0, 0.25, 0.6092], ["Ir", "4c", 0.25, 0.25, 0.25], ["Po", "4a", 0, 0, 0], ["O", "4e", 0, 0.25, 0.2983], ["O", "4e", 0, 0.25, 0.9162], ["O", "16j", 0.217, 0.0666, 0.1238]], "relaxed_in": "r²SCAN", "starting_structure": "a guess, made by putting other elements into another crystal's structure, with its cell estimated from like compounds, by learned potentials and a fit to DFT's volumes"}, "ground_state": {"method": "r²SCAN", "program": "dft", "energy_above_hull_meV_per_atom": 40, "band_gap_eV": 0.0, "band_gap_with_spin_orbit_eV": 0.0, "magnetic_order": "antiferromagnetic"}, "notes_on_the_results": {"notes": ["HSE06 can hold up moments and open a false gap in a compound of a 4d or 5d metal that is really a metal, as many ruthenates and molybdates are.", "The remaining notes are on the crystal's structure and ground state.", "Spin–orbit coupling takes the ground state's density of states at the Fermi level from 0.22 to 0.26 per eV per atom.", "By the formula's charges, its Ir has four 5d electrons, and in an octahedron spin–orbit coupling usually leaves such an ion with no moment (J = 0). So the real crystal may well have no moments on Ir, and no order of them. In our tests K₂OsBr₆ and Ba₂YIrO₆ kept their moments even with the coupling, though both are really non-magnetic (Warzanowski et al., doi:10.1103/PhysRevB.108.125120, 2023; and Hammerath et al., arXiv:1707.06027, 2017)."]}, "run_times": {"this_property": ["HSE06 single point with band energies, 4 runs (36 atoms, 36 k-points, spin-polarised): from 4.5 min (bands at 10 k-points) to 8.2 min (bands at 9 k-points) on 32 vCPUs (Intel Xeon), summing to 26 min.", "PBEsol+U single point, 4 runs (36 atoms, 4 k-points, spin-polarised): 32 to 52 s each on 4 vCPUs (Intel Xeon), summing to 2.6 min.", "PBEsol+U search for the lowest filling of the orbitals (36 atoms, 4 k-points, spin-polarised, light settings): 8.8 min on 4 vCPUs (Intel Xeon).", "Together these used 15 vCPU-hours."]}}